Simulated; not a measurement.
{"formula": "LiDyW2O8", "space_group": "P2/c", "property": "infrared spectrum", "method": {"name": "r²SCAN, from the harmonic vibrations at Γ and the Born charges", "program": "our DFT code", "known_error": "In our tests of r²SCAN on 200 measured infrared and Raman lines of 41 crystals, half of the frequencies were within 1.6% and nine in ten within 7%, soft ones worst, but no intensity was compared with a measurement; none of those tests used our PAW files with 4f in the core."}, "notes": ["By symmetry, the optical modes are 17Ag + 19Bg, seen in Raman spectra alone; and 16Au + 17Bu, seen in infrared spectra alone.", "Only a few kinds of bond are examined in naming a mode's motion, so it may also stretch others.", "The lines are at their harmonic, transverse frequencies, and a negative one is imaginary. Stability away from Γ wasn't calculated. Intensities are areas, averaged over directions and for a mole of the formula as it's written. A relative one has the largest as 100, and is null where symmetry forbids the line. Brackets give the direction of the field that is absorbed. Only the main shares of the kinetic energy are given.", "The values leave out spin–orbit coupling.", "The remaining notes are on the crystal's structure and ground state.", "Dy is calculated as trivalent, with its 4f electrons held in the core, so their moment and levels are left out. Its PAW file is pslibrary's, regenerated with an added f projector that was set by agreement with VASP.", "The gap in r²SCAN is usually too narrow, but the 4f levels that are left out, above all Pr's and Tb's, can really lie inside a wide gap, and make the real one narrower still.", "The ground state's values with spin–orbit coupling are our DFT code's without it, plus the changes that VASP finds in r²SCAN, since our DFT code can't add it with our PAW files that hold 4f electrons in the core."], "caution": "Some of these results are doubtful; see the notes after them.", "values": {"infrared_active_lines": 33, "strongest_line_cm-1": 576, "its_intensity_km_per_mol": 2154, "total_intensity_km_per_mol": 10885, "highest_polar_longitudinal_frequency_cm-1": 934, "lines": [{"frequency_cm-1": -11, "symmetry": "Bu (⊥ b)", "relative_intensity": 1, "raman_active": false, "kinetic_energy": "W 47%, O 34%, Dy 19%", "motion": "shifts W₂O₈ groups"}, {"frequency_cm-1": 40, "symmetry": "Au (∥ b)", "relative_intensity": 2, "raman_active": false, "kinetic_energy": "W 60%, O 25%, Dy 15%", "motion": "shifts W₂O₈ groups"}, {"frequency_cm-1": 69, "symmetry": "Bg", "relative_intensity": null, "raman_active": true, "kinetic_energy": "Dy 51%, W 36%"}, {"frequency_cm-1": 77, "symmetry": "Ag", "relative_intensity": null, "raman_active": true, "kinetic_energy": "Dy 75%, W 17%"}, {"frequency_cm-1": 105, "symmetry": "Ag", "relative_intensity": null, "raman_active": true, "kinetic_energy": "W 84%", "motion": "turns W₂O₈ groups"}, {"frequency_cm-1": 106, "symmetry": "Bu (⊥ b)", "relative_intensity": 5, "raman_active": false, "kinetic_energy": "W 40%, Dy 38%, O 22%"}, {"frequency_cm-1": 114, "symmetry": "Bg", "relative_intensity": null, "raman_active": true, "kinetic_energy": "W 50%, Dy 36%"}, {"frequency_cm-1": 114, "symmetry": "Au (∥ b)", "relative_intensity": 2, "raman_active": false, "kinetic_energy": "W 60%, O 22%", "motion": "shifts W₂O₈ groups"}, {"frequency_cm-1": 129, "symmetry": "Au (∥ b)", "relative_intensity": 3, "raman_active": false, "kinetic_energy": "W 49%, Dy 40%", "motion": "shifts W₂O₈ groups"}, {"frequency_cm-1": 138, "symmetry": "Bg", "relative_intensity": null, "raman_active": true, "kinetic_energy": "W 54%, O 35%"}, {"frequency_cm-1": 144, "symmetry": "Bg", "relative_intensity": null, "raman_active": true, "kinetic_energy": "Dy 40%, O 32%, W 25%"}, {"frequency_cm-1": 145, "symmetry": "Ag", "relative_intensity": null, "raman_active": true, "kinetic_energy": "O 52%, Li 29%, W 17%"}, {"frequency_cm-1": 156, "symmetry": "Bu (⊥ b)", "relative_intensity": 6, "raman_active": false, "kinetic_energy": "Dy 66%, W 19%, O 15%"}, {"frequency_cm-1": 156, "symmetry": "Ag", "relative_intensity": null, "raman_active": true, "kinetic_energy": "W 52%, O 39%", "motion": "turns W₂O₈ groups"}, {"frequency_cm-1": 179, "symmetry": "Bg", "relative_intensity": null, "raman_active": true, "kinetic_energy": "O 46%, Dy 44%"}, {"frequency_cm-1": 202, "symmetry": "Au (∥ b)", "relative_intensity": 3, "raman_active": false, "kinetic_energy": "Li 74%, O 19%"}, {"frequency_cm-1": 207, "symmetry": "Bg", "relative_intensity": null, "raman_active": true, "kinetic_energy": "O 61%, W 37%"}, {"frequency_cm-1": 208, "symmetry": "Ag", "relative_intensity": null, "raman_active": true, "kinetic_energy": "O 51%, Li 25%, W 21%"}, {"frequency_cm-1": 216, "symmetry": "Bu (⊥ b)", "relative_intensity": 2, "raman_active": false, "kinetic_energy": "O 77%", "motion": "bends W₂O₈ groups"}, {"frequency_cm-1": 229, "symmetry": "Bg", "relative_intensity": null, "raman_active": true, "kinetic_energy": "W 43%, O 41%", "motion": "bends W₂O₈ groups"}, {"frequency_cm-1": 229, "symmetry": "Ag", "relative_intensity": null, "raman_active": true, "kinetic_energy": "W 69%, O 28%", "motion": "bends W₂O₈ groups"}, {"frequency_cm-1": 230, "symmetry": "Au (∥ b)", "relative_intensity": 2, "raman_active": false, "kinetic_energy": "O 81%", "motion": "bends W₂O₈ groups"}, {"frequency_cm-1": 243, "symmetry": "Bu (⊥ b)", "relative_intensity": 15, "raman_active": false, "kinetic_energy": "O 69%, Li 17%", "motion": "bends W₂O₈ groups"}, {"frequency_cm-1": 247, "symmetry": "Ag", "relative_intensity": null, "raman_active": true, "kinetic_energy": "O 56%, Li 38%"}, {"frequency_cm-1": 251, "symmetry": "Bu (⊥ b)", "relative_intensity": 19, "raman_active": false, "kinetic_energy": "O 92%", "motion": "bends W₂O₈ groups"}, {"frequency_cm-1": 265, "symmetry": "Au (∥ b)", "relative_intensity": 3, "raman_active": false, "kinetic_energy": "O 92%", "motion": "bends W₂O₈ groups"}, {"frequency_cm-1": 273, "symmetry": "Au (∥ b)", "relative_intensity": 0, "raman_active": false, "kinetic_energy": "O 94%", "motion": "bends W₂O₈ groups"}, {"frequency_cm-1": 278, "symmetry": "Bg", "relative_intensity": null, "raman_active": true, "kinetic_energy": "O 93%", "motion": "bends W₂O₈ groups"}, {"frequency_cm-1": 285, "symmetry": "Bu (⊥ b)", "relative_intensity": 20, "raman_active": false, "kinetic_energy": "O 56%, Li 31%", "motion": "bends W₂O₈ groups"}, {"frequency_cm-1": 287, "symmetry": "Ag", "relative_intensity": null, "raman_active": true, "kinetic_energy": "O 89%"}, {"frequency_cm-1": 297, "symmetry": "Bu (⊥ b)", "relative_intensity": 31, "raman_active": false, "kinetic_energy": "Li 48%, O 48%"}, {"frequency_cm-1": 301, "symmetry": "Bg", "relative_intensity": null, "raman_active": true, "kinetic_energy": "O 96%", "motion": "bends W₂O₈ groups"}, {"frequency_cm-1": 307, "symmetry": "Bg", "relative_intensity": null, "raman_active": true, "kinetic_energy": "Li 78%"}, {"frequency_cm-1": 316, "symmetry": "Ag", "relative_intensity": null, "raman_active": true, "kinetic_energy": "O 98%", "motion": "bends W₂O₈ groups"}, {"frequency_cm-1": 326, "symmetry": "Bu (⊥ b)", "relative_intensity": 18, "raman_active": false, "kinetic_energy": "Li 58%, O 32%"}, {"frequency_cm-1": 331, "symmetry": "Au (∥ b)", "relative_intensity": 4, "raman_active": false, "kinetic_energy": "O 87%", "motion": "bends W₂O₈ groups"}, {"frequency_cm-1": 348, "symmetry": "Bg", "relative_intensity": null, "raman_active": true, "kinetic_energy": "O 89%", "motion": "bends W₂O₈ groups"}, {"frequency_cm-1": 351, "symmetry": "Au (∥ b)", "relative_intensity": 17, "raman_active": false, "kinetic_energy": "O 86%", "motion": "bends W₂O₈ groups"}, {"frequency_cm-1": 351, "symmetry": "Bg", "relative_intensity": null, "raman_active": true, "kinetic_energy": "Li 80%, O 17%"}, {"frequency_cm-1": 369, "symmetry": "Bu (⊥ b)", "relative_intensity": 3, "raman_active": false, "kinetic_energy": "O 57%, Li 34%", "motion": "bends W₂O₈ groups"}, {"frequency_cm-1": 369, "symmetry": "Ag", "relative_intensity": null, "raman_active": true, "kinetic_energy": "O 94%", "motion": "bends W₂O₈ groups"}, {"frequency_cm-1": 384, "symmetry": "Bu (⊥ b)", "relative_intensity": 5, "raman_active": false, "kinetic_energy": "O 96%", "motion": "bends W₂O₈ groups"}, {"frequency_cm-1": 385, "symmetry": "Au (∥ b)", "relative_intensity": 8, "raman_active": false, "kinetic_energy": "O 97%", "motion": "bends W₂O₈ groups"}, {"frequency_cm-1": 432, "symmetry": "Ag", "relative_intensity": null, "raman_active": true, "kinetic_energy": "O 96%", "motion": "bends W₂O₈ groups"}, {"frequency_cm-1": 437, "symmetry": "Bu (⊥ b)", "relative_intensity": 7, "raman_active": false, "kinetic_energy": "O 97%", "motion": "bends W₂O₈ groups"}, {"frequency_cm-1": 438, "symmetry": "Bg", "relative_intensity": null, "raman_active": true, "kinetic_energy": "O 75%, Li 18%", "motion": "bends W₂O₈ groups"}, {"frequency_cm-1": 459, "symmetry": "Au (∥ b)", "relative_intensity": 4, "raman_active": false, "kinetic_energy": "O 97%", "motion": "bends W₂O₈ groups"}, {"frequency_cm-1": 464, "symmetry": "Bu (⊥ b)", "relative_intensity": 17, "raman_active": false, "kinetic_energy": "O 93%", "motion": "stretches W–O"}, {"frequency_cm-1": 482, "symmetry": "Bg", "relative_intensity": null, "raman_active": true, "kinetic_energy": "O 98%", "motion": "bends W₂O₈ groups"}, {"frequency_cm-1": 488, "symmetry": "Ag", "relative_intensity": null, "raman_active": true, "kinetic_energy": "O 99%", "motion": "bends W₂O₈ groups"}, {"frequency_cm-1": 513, "symmetry": "Au (∥ b)", "relative_intensity": 21, "raman_active": false, "kinetic_energy": "O 96%", "motion": "stretches W–O"}, {"frequency_cm-1": 551, "symmetry": "Bg", "relative_intensity": null, "raman_active": true, "kinetic_energy": "O 100%", "motion": "stretches W–O antisymmetrically"}, {"frequency_cm-1": 555, "symmetry": "Ag", "relative_intensity": null, "raman_active": true, "kinetic_energy": "O 100%", "motion": "stretches W–O antisymmetrically"}, {"frequency_cm-1": 576, "symmetry": "Bu (⊥ b)", "relative_intensity": 100, "raman_active": false, "kinetic_energy": "O 91%", "motion": "stretches W–O"}, {"frequency_cm-1": 613, "symmetry": "Au (∥ b)", "relative_intensity": 3, "raman_active": false, "kinetic_energy": "O 93%", "motion": "stretches W–O"}, {"frequency_cm-1": 704, "symmetry": "Bg", "relative_intensity": null, "raman_active": true, "kinetic_energy": "O 97%", "motion": "stretches W–O"}, {"frequency_cm-1": 705, "symmetry": "Ag", "relative_intensity": null, "raman_active": true, "kinetic_energy": "O 98%", "motion": "stretches W–O"}, {"frequency_cm-1": 716, "symmetry": "Bu (⊥ b)", "relative_intensity": 9, "raman_active": false, "kinetic_energy": "O 93%", "motion": "stretches W–O antisymmetrically"}, {"frequency_cm-1": 718, "symmetry": "Au (∥ b)", "relative_intensity": 56, "raman_active": false, "kinetic_energy": "O 93%", "motion": "stretches W–O antisymmetrically"}, {"frequency_cm-1": 718, "symmetry": "Bg", "relative_intensity": null, "raman_active": true, "kinetic_energy": "O 94%", "motion": "stretches W–O"}, {"frequency_cm-1": 734, "symmetry": "Ag", "relative_intensity": null, "raman_active": true, "kinetic_energy": "O 95%", "motion": "stretches W–O"}, {"frequency_cm-1": 793, "symmetry": "Ag", "relative_intensity": null, "raman_active": true, "kinetic_energy": "O 90%", "motion": "stretches W–O antisymmetrically"}, {"frequency_cm-1": 793, "symmetry": "Bu (⊥ b)", "relative_intensity": 99, "raman_active": false, "kinetic_energy": "O 89%", "motion": "stretches W–O antisymmetrically"}, {"frequency_cm-1": 798, "symmetry": "Bg", "relative_intensity": null, "raman_active": true, "kinetic_energy": "O 90%", "motion": "stretches W–O antisymmetrically"}, {"frequency_cm-1": 887, "symmetry": "Au (∥ b)", "relative_intensity": 19, "raman_active": false, "kinetic_energy": "O 99%", "motion": "stretches W–O"}, {"frequency_cm-1": 893, "symmetry": "Bu (⊥ b)", "relative_intensity": 2, "raman_active": false, "kinetic_energy": "O 99%", "motion": "stretches W–O"}, {"frequency_cm-1": 907, "symmetry": "Bg", "relative_intensity": null, "raman_active": true, "kinetic_energy": "O 96%", "motion": "stretches W–O"}, {"frequency_cm-1": 921, "symmetry": "Ag", "relative_intensity": null, "raman_active": true, "kinetic_energy": "O 96%", "motion": "stretches W–O"}, {"frequency_cm-1": 922, "symmetry": "Au (∥ b)", "relative_intensity": 1, "raman_active": false, "kinetic_energy": "O 90%", "motion": "stretches W–O antisymmetrically"}]}, "structure": {"cell": {"a": 4.983, "b": 5.837, "c": 10.857, "beta": 113.33}, "sites": [["Li", "2e", 0, 0.2567, 0.25], ["Dy", "2f", 0.5, 0.6968, 0.25], ["W", "4g", 0.2659, 0.1817, 0.0185], ["O", "4g", 0.1445, 0.1089, 0.5946], ["O", "4g", 0.2259, 0.3724, 0.1374], ["O", "4g", 0.2893, 0.3711, 0.894], ["O", "4g", 0.3561, 0.0832, 0.3854]], "relaxed_in": "r²SCAN", "starting_structure": "a calculated one from the Materials Project"}, "ground_state": {"method": "r²SCAN", "program": "our DFT code", "energy_above_hull_meV_per_atom": 0, "magnetic_order_without_4f_moments": "none"}, "notes_on_the_results": {"notes": ["The second strongest line, at 793 cm⁻¹, is 99% as strong as the strongest, so a small error could make them change places.", "The Born charges, as means over directions and each element's atoms, are 1.34 for Li, 4.56 for Dy, 5.50 for W and −2.11 for O. A line's dipole needn't follow from the mean Born charges, since their principal values run from 1.00 to 1.58 for Li, from 3.70 to 5.77 for Dy and from −3.95 to −0.86 for O.", "The lowest vibration at Γ, at 11i cm⁻¹, is too near zero to tell whether the crystal would distort."]}, "run_times": {"this_property": ["Our DFT code, r²SCAN DFPT Γ-point phonons, permittivity and Born charges with their ground state (24 atoms, 36 k-points): 12 min on 16 vCPUs (AMD EPYC)."]}}